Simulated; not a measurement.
{"formula": "C20H12F4N2", "space_group": "P2_1/c", "property": "spin–orbit splittings at the band edges", "method": {"name": "r²SCAN with spin–orbit coupling", "program": "dft", "known_error": "In our tests on 11 semiconductors with no atom heavier than tellurium, r²SCAN's split-off energies were typically 5% under the measured ones (in Carrier and Wei, arXiv:cond-mat/0403409), while its gaps are usually too narrow, and its spin splittings have had only one test against measurement (Sakano et al., arXiv:1205.3005)."}, "notes": ["The bands, and so the gap, were made self-consistent with spin–orbit coupling, with no atom moved.", "The crystal has an inversion, which with time reversal keeps every level twofold, so no band's spins are split.", "Coordinates of k are in the reciprocal axes of the conventional cell.", "The remaining notes are on the crystal's structure and ground state.", "In a crystal of molecules, the gap in r²SCAN+rVV10 was typically 35 to 45% narrower than by G₀W₀ in our tests."], "structure": {"cell": {"a": 16.734, "b": 3.69, "c": 11.876, "beta": 95.68}, "sites": [["C", "4e", 0.0232, 0.0231, 0.3904], ["C", "4e", 0.0512, 0.6502, 0.0873], ["C", "4e", 0.0751, 0.63, 0.9774], ["C", "4e", 0.1538, 0.732, 0.4582], ["C", "4e", 0.2617, 0.6492, 0.3564], ["C", "4e", 0.2845, 0.0219, 0.7595], ["C", "4e", 0.323, 0.7548, 0.9403], ["C", "4e", 0.3645, 0.093, 0.7481], ["C", "4e", 0.4029, 0.6741, 0.4274], ["C", "4e", 0.4247, 0.5031, 0.3307], ["H", "4e", 0.0427, 0.0427, 0.3063], ["H", "4e", 0.0922, 0.7356, 0.6547], ["H", "4e", 0.1888, 0.6159, 0.5324], ["H", "4e", 0.307, 0.606, 0.0132], ["H", "4e", 0.4489, 0.7579, 0.4928], ["H", "4e", 0.4866, 0.0558, 0.8185], ["N", "4e", 0.1818, 0.7562, 0.8614], ["F", "4e", 0.2288, 0.1273, 0.6768], ["F", "4e", 0.3828, 0.238, 0.1533]], "relaxed_in": "r²SCAN+rVV10", "starting_structure": "a measured one from the Crystallography Open Database"}, "values": {"r²SCAN_gap_without_the_coupling_eV": 2.07, "r²SCAN_gap_with_the_coupling_eV": 2.07, "valence_top_at": "zone-boundary point k = (0.5, 0, 0)", "conduction_bottom_at": "zone-boundary point k = (0, 0.5, 0)", "valence_spin_splitting_meV": 0, "valence_spin_splitting_coefficient_α_eV_Å": 0, "conduction_spin_splitting_meV": 0, "conduction_spin_splitting_coefficient_α_eV_Å": 0}, "ground_state": {"method": "r²SCAN+rVV10", "program": "dft", "energy_above_hull_meV_per_atom": 343, "magnetic_order": "none"}, "notes_on_the_results": {"notes": ["Without the coupling, neither edge is a threefold level that lies clear of the other bands, so no split-off energy is given."]}, "run_times": {"this_property": ["r²SCAN single point, 2 runs (76 atoms): 11 s (12 k-points) and 23 s (60 k-points) on 16 vCPUs.", "r²SCAN single point with band energies, 2 runs (76 atoms, 12 k-points): 20 s (bands at 10 k-points) and 37 s (bands at 38 k-points) on 16 vCPUs (Intel Xeon).", "r²SCAN+SOC single point with band energies (76 atoms, 12 k-points, with a search for the band edges over many further k-points): 70 s on 16 vCPUs (Intel Xeon).", "Together these used 43 vCPU-minutes."]}}